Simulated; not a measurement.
{"formula": "CuGaO2", "space_group": "R-3m", "property": "point defect", "of": {"defect": "Cu on Ga's site"}, "method": {"name": "r²SCAN supercell at one k-point, searched from several starting structures in PBEsol, corrected for its size, and set against HSE06's band edges", "program": "VASP 6.6.1, with our DFT code for the band edges and the permittivity, our DFT code for the search for higher spins, and pydefect 0.10.1 for the correction", "known_error": "This sort of defect wasn't checked systematically, but donors' levels deeper than 0.1 eV were 0.4 eV from measured ones on average, and anion vacancies' 0.6 eV; formation energies were 0.5 eV off for Schottky and Frenkel pairs, nearly all in halides, and a like calculation of neutral oxygen vacancies was 0.8 eV off."}, "notes": ["Charges from 0 to −4 were calculated, in a supercell of 80 atoms whose images lie 10.3 Å apart. There, at one mean-value k-point, away from Γ, VASP relaxed 13 defect structures with PBEsol, and then, with r²SCAN, the best at each charge that the defect held. A relaxation stops, often at its first step in the second functional, once it is predicted to gain under 4 meV more in the first or 8 meV in the second, and that gain is counted. One that runs out of steps may have up to 50 meV left. The size correction (after Kumagai and Oba) uses a static permittivity of 6.9 to 11.3 by axis.", "The remaining notes are on the crystal's structure and ground state.", "r²SCAN puts Cu's and Ag's filled d levels too high, so such a compound's gap is typically 0.8 to 1.5 eV too narrow, and can close."], "caution": "Some of these results are doubtful; see the notes after them.", "values": {"host_band_gap_eV": 2.45, "stable_charges": null, "transition_levels": [{"charges": "0/-1", "above_valence_band_eV": null, "below_conduction_band_eV": null}], "formation_energy_with_fermi_level_at_valence_band_top_eV": {"0": null, "-1": 1.58, "-2": 4.41}, "formation_energy_with_fermi_level_in_mid_gap_eV": 0.35, "growth_for_these_energies": {"favours_the_defect": "most", "chemical_potentials_from_elements_at_0_K_eV": {"Cu": 0.0, "Ga": -2.95}, "in_equilibrium_with": ["solid CuO from the Materials Project"]}, "opposite_growth": {"chemical_potentials_from_elements_at_0_K_eV": {"Cu": 0.0, "Ga": -2.76}, "in_equilibrium_with": ["elemental Cu", "solid Ga₂O₃ from the Materials Project"], "adds_to_formation_energy_eV": 0.2}, "unpaired_electrons": {"0": 2, "-1": 1}}, "structure": {"cell": {"a": 2.966, "c": 17.149}, "sites": [["Cu", "3a", 0, 0, 0], ["Ga", "3b", 0, 0, 0.5], ["O", "6c", 0, 0, 0.1079]], "relaxed_in": "r²SCAN", "starting_structure": "a calculated one from the Materials Project"}, "ground_state": {"method": "r²SCAN", "program": "our DFT code", "energy_above_hull_meV_per_atom": 0, "magnetic_order": "none"}, "notes_on_the_results": {"notes": ["Aligned by the mean electrostatic potential, HSE06's valence-band top lies 0.83 eV below r²SCAN's, and its conduction-band bottom 0.31 eV above r²SCAN's, whose gap is 1.31 eV with the supercell's settings. Unless it is said below, a deep level stays put while those edges move, so its depth changes by that edge's shift.", "At a charge of −1, with one unpaired electron and 65% of the atoms' spin on one Cu, it has 6 O at 2.01 to 2.18 Å, where Ga had 6 O at 1.99 Å. At a charge of 0, with two unpaired electrons and 41% of the atoms' spin on one Cu, it has 6 O at 2.02 Å, where Ga had 6 O at 1.99 Å.", "Where a closed shell's last filled and first empty orbitals lay close in energy and were at least partly localised, our DFT code relaxed it in r²SCAN both without spin and as a triplet. For the charge of −2, where they lay 0.10 eV apart, the triplet puts an electron into the conduction band, and so isn't counted as a state of the defect; its total energy is 0.38 eV higher than the closed shell's. No state with opposed spins and no net moment was sought.", "The following capture's numbers are only for information, and aren't settled, since the energy of one of its two charges isn't. At a charge of 0 the defect can capture an electron from the conduction-band bottom, which frees 1.23 eV. The atoms then move, by 1.4 amu^½ Å in mass-weighted distance, and give 0.44 eV to phonons, so the emission peaks at 0.79 eV. Of that relaxation, 0.15 eV is the correction for the cell's size, mostly for the ions' polarisation beyond it. The motion and its forces are only those within the cell. By the forces that set off that motion, the phonons' mean energy is 55 meV. That makes the band 0.36 eV wide at half its height in the cold, and 0.41 eV at 300 K. The classical barrier to capture and the Huang–Rhys factor are too sensitive to the small forces that were left on the initial structure to be given. Any error in HSE06's gap passes into these energies. Stiff modes rule the phonons' mean energy, so a Huang–Rhys factor made from it would be a lower bound. In our tests in GaN, this method's emission peaks were 0.15 to 0.9 eV too low.", "Where Cu has a partly filled d or f shell, its levels are less sure, since r²SCAN misplaces such a shell. No run was made at a positive charge, since the search stops where PBEsol shows no level of the defect's own for more holes, so such a state isn't ruled out.", "This method gives each carrier all of its band edge's move from r²SCAN to HSE06, or none of it, though a carrier may really take a part. Carriers that several atoms near the defect share are given none, which may leave the calculated state too low at a charge of 0. So the energy at a charge of 0 turns on that, and isn't settled. That leaves the list of stable charges and the level (0/−1) unsettled.", "These numbers aren't settled, and are only for information. The charges that came out stable are 0 and −1. With the Fermi level at the valence-band top, the formation energy came out at 0.36 eV at a charge of 0. Counted from the valence-band top, the runs put the level (0/−1) at 1.22 eV.", "O₂ is taken as no richer than at 1000 K and 1 bar, and all else is at 0 K. With the Fermi level less than 0.87 eV below the conduction-band bottom its energy is below zero, so it would form until it had pushed the Fermi level back.", "Each charge's spin was chosen in PBEsol, unless a triplet was run as above, and at a k-point that splits degenerate levels, so a higher one may be the true one. Only the nearest neighbours are listed, so longer bonds may be left out. HSE06 often makes so wide a gap too narrow, by a few tenths of an eV or, in the widest, by over 2 eV, so levels may lie further from one edge or both than is given, and one just inside the true gap may be missed. The edges' error also passes into the formation energies of charged states, and of those with a shallow or localised carrier."]}, "run_times": {"this_property": ["Our DFT code, r²SCAN single point (4 atoms, 256 k-points): 2 s on 4 vCPUs (AMD EPYC).", "Our DFT code, HSE06 single point with band energies (4 atoms, 432 k-points, bands at 2 k-points): 19 s on 16 vCPUs (AMD EPYC).", "Our DFT code, r²SCAN single point with band energies (4 atoms, 400 k-points, bands at 4 k-points): 3 s on 4 vCPUs (AMD EPYC).", "Our DFT code, r²SCAN DFPT Γ-point phonons, permittivity and Born charges with their ground state (4 atoms, 432 k-points, further k-points of its own for the field's response): 21 s on 4 vCPUs (AMD EPYC).", "pydefect, finite-size charge corrections, 14 runs: 2 to 4 s each on 4 vCPUs, summing to 36 s.", "Our DFT code, r²SCAN relaxation of a supercell's atoms, to compare its spins, 2 runs (80 atoms, 1 k-point): 59 s (2 steps) and 8.4 min (spin-polarised, 4 steps) on 4 vCPUs (Intel Xeon).", "Its runs, timed or not, include those on the perfect crystal, and any on an element, but not those behind its hull of competing phases."]}}